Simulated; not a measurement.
{"series": "Exchange of Cp in ScCp3 with a co-reactant, in the gas", "what_changes": "the co-reactant", "about": "These values are gathered from the members' own records, and the series may have further members that aren't given here. A pair of members is compared in the methods that have both. The methods disagree on it if two put it in opposite orders, each by more than any stated margin, and it's otherwise too close to tell if one is within that margin. Signs are counted likewise. A percentage is null where the mean size is within the margin. Agreement between methods doesn't show that they're right.", "quantities": [{"quantity": "the reaction's enthalpy at 298 K, in kJ/mol", "methods_and_checks": ["Single points, in Gaussian bases, on PBE0-D3(BJ) structures, with shared vibrational and spin–orbit terms. CCSD(T) is in a triple-zeta basis, with MP2's correction to quadruple zeta. A member may never have been made. The check that follows covers only the members that are marked as within it. On 30 measured exchange enthalpies (nearly all the mean, per ligand, of replacing all of a centre's halides, methyls or hydrides with HF or water), ωB97M-V is off by a mean of 5 kJ/mol (11%), and passes the marks that were set beforehand."], "members": [{"member": "HF, which leaves F on the centre and gives H–Cp", "ωB97M-V": -99.3, "PBE0-D3(BJ)": -95.3, "r²SCAN-D4": -103.9, "ωB97M(2)": -93.6, "CCSD(T)": -93.6}, {"member": "NH3, which leaves NH2 on the centre and gives H–Cp", "ωB97M-V": 16.3, "PBE0-D3(BJ)": 17.4, "r²SCAN-D4": 15.4, "ωB97M(2)": 20.2, "CCSD(T)": 13.7}, {"member": "H2O, which leaves OH on the centre and gives H–Cp", "ωB97M-V": -35.0, "PBE0-D3(BJ)": -31.6, "r²SCAN-D4": -37.8, "ωB97M(2)": -30.8, "CCSD(T)": -34.2}], "agreement": {"margin": 4.0, "all methods": {"on_each_member's_sign": {"agree": 3, "disagree": 0}, "on_each_pair's_order": {"agree": 3, "disagree": 0}}, "PBE0-D3(BJ) against ωB97M-V": {"on_each_member's_sign": {"agree": 3, "disagree": 0}, "on_each_pair's_order": {"agree": 3, "disagree": 0}, "mean_difference": 2.83, "mean_absolute_difference_as_percent_of_the_mean_size": 5.6, "mean_absolute_difference_in_changes_between_members_as_percent_of_their_mean_size": 2.5}, "r²SCAN-D4 against ωB97M-V": {"on_each_member's_sign": {"agree": 3, "disagree": 0}, "on_each_pair's_order": {"agree": 3, "disagree": 0}, "mean_difference": -2.77, "mean_absolute_difference_as_percent_of_the_mean_size": 5.5, "mean_absolute_difference_in_changes_between_members_as_percent_of_their_mean_size": 3.2}, "ωB97M(2) against ωB97M-V": {"on_each_member's_sign": {"agree": 3, "disagree": 0}, "on_each_pair's_order": {"agree": 3, "disagree": 0}, "mean_difference": 4.6, "mean_absolute_difference_as_percent_of_the_mean_size": 9.2, "mean_absolute_difference_in_changes_between_members_as_percent_of_their_mean_size": 1.6}, "CCSD(T) against ωB97M-V": {"on_each_member's_sign": {"agree": 3, "disagree": 0}, "on_each_pair's_order": {"agree": 3, "disagree": 0}, "mean_difference": 1.3, "mean_absolute_difference_as_percent_of_the_mean_size": 6.0, "mean_absolute_difference_in_changes_between_members_as_percent_of_their_mean_size": 7.2}}}, {"quantity": "the saddle point's enthalpy over the separate reactants at 298 K, in kJ/mol", "methods_and_checks": ["Single points, in Gaussian bases, on PBE0-D3(BJ) structures, with shared vibrational and spin–orbit terms. CCSD(T) is in a triple-zeta basis, with MP2's correction to quadruple zeta. A member may never have been made. The check that follows covers only the members that are marked as within it. A check on 9 measured activation energies (of β-hydride elimination from alkyls of B, Al and Ga, and of the decay of SiH4, Si2H6 and GeH4) missed its marks, as only 5 gave a saddle in PBE0. With ωB97M-V added for such saddles, 9 of the same cases give one, and ωB97M-V is off by a mean of 10 kJ/mol (6.3%), and most on Si2H6, whose saddle lies under its products. Its changes between like molecules are 83% off, and too few are clear for a verdict. Any complex of the two reactants isn't calculated here. Where a Lewis acid meets a base such as NH3 or H2O, the barrier from their complex can be higher by 100 kJ/mol or more."], "members": [{"member": "HF, which leaves F on the centre and gives H–Cp", "note": "The saddle lies below the separate reactants, which first bind to each other.", "ωB97M-V": -54.2, "PBE0-D3(BJ)": -59.2, "r²SCAN-D4": -70.7, "ωB97M(2)": -47.8, "CCSD(T)": -46.7}, {"member": "NH3, which leaves NH2 on the centre and gives H–Cp", "ωB97M-V": 29.2, "PBE0-D3(BJ)": 16.0, "r²SCAN-D4": 10.7, "ωB97M(2)": 32.4, "CCSD(T)": 27.2}, {"member": "H2O, which leaves OH on the centre and gives H–Cp", "note": "The saddle lies below the separate reactants, which first bind to each other.", "ωB97M-V": -17.8, "PBE0-D3(BJ)": -25.9, "r²SCAN-D4": -36.2, "ωB97M(2)": -14.2, "CCSD(T)": -15.9}], "agreement": {"margin": 4.0, "all methods": {"on_each_member's_sign": {"agree": 3, "disagree": 0}, "on_each_pair's_order": {"agree": 3, "disagree": 0}}, "PBE0-D3(BJ) against ωB97M-V": {"on_each_member's_sign": {"agree": 3, "disagree": 0}, "on_each_pair's_order": {"agree": 3, "disagree": 0}, "mean_difference": -8.77, "mean_absolute_difference_as_percent_of_the_mean_size": 26.0, "mean_absolute_difference_in_changes_between_members_as_percent_of_their_mean_size": 9.8}, "r²SCAN-D4 against ωB97M-V": {"on_each_member's_sign": {"agree": 3, "disagree": 0}, "on_each_pair's_order": {"agree": 3, "disagree": 0}, "mean_difference": -17.8, "mean_absolute_difference_as_percent_of_the_mean_size": 52.8, "mean_absolute_difference_in_changes_between_members_as_percent_of_their_mean_size": 2.4}, "ωB97M(2) against ωB97M-V": {"on_each_member's_sign": {"agree": 3, "disagree": 0}, "on_each_pair's_order": {"agree": 3, "disagree": 0}, "mean_difference": 4.4, "mean_absolute_difference_as_percent_of_the_mean_size": 13.0, "mean_absolute_difference_in_changes_between_members_as_percent_of_their_mean_size": 3.8}, "CCSD(T) against ωB97M-V": {"on_each_member's_sign": {"agree": 3, "disagree": 0}, "on_each_pair's_order": {"agree": 3, "disagree": 0}, "mean_difference": 2.47, "mean_absolute_difference_as_percent_of_the_mean_size": 11.3, "mean_absolute_difference_in_changes_between_members_as_percent_of_their_mean_size": 11.4}}}]}